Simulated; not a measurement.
{"formula": "Sc2Ir2GaAl3", "space_group": "Cm", "property": "Bader charges", "method": {"name": "r²SCAN, with Bader's analysis of the density", "program": "our DFT code", "known_error": "In our tests on over 100 crystals, our DFT code's and VASP's mean charges of an element differed by 0.01 e in the median, and by about 0.3 e at most, in perchlorates, where our DFT code's match a calculation with all the electrons."}, "notes": ["Sites are numbered by element in the order of the structure's list, and are given only where an element's atoms differ by 0.05 e or more.", "A Bader charge is not an oxidation state: in a salt it's usually smaller, and in an alloy it also counts how the atoms share the space.", "Our own script averages the atoms' charges, and gives any maximum of the density on a bond between two like atoms of a non-metal or metalloid to those atoms.", "Electrons between the atoms, as in an electride, count as an atom's unless the density has a maximum there.", "The values leave out spin–orbit coupling."], "values": {"mean_charges_e": {"Sc": 1.62, "Ir": -3.63, "Ga": -0.22, "Al": 1.41}, "charges_of_unlike_sites_e": {"Ir1": -3.83, "Ir2": -3.43, "Al1": 1.34, "Al2": 1.38, "Al3": 1.52}, "mean_basin_volumes_Å3": {"Sc": 11.4, "Ir": 33.1, "Ga": 17.8, "Al": 10.0}}, "structure": {"cell": {"a": 9.559, "b": 4.113, "c": 6.959, "beta": 90.29}, "sites": [["Sc", "2a", 0, 0, 0], ["Sc", "2a", 0.1446, 0, 0.5064], ["Ir", "2a", 0.2812, 0, 0], ["Ir", "2a", 0.8577, 0, 0.5024], ["Ga", "2a", 0.4365, 0, 0.7031], ["Al", "2a", 0.4226, 0, 0.3067], ["Al", "2a", 0.7171, 0, 0.1998], ["Al", "2a", 0.7164, 0, 0.8055]], "relaxed_in": "r²SCAN", "starting_structure": "a calculated one from the Open Quantum Materials Database"}, "ground_state": {"method": "r²SCAN", "program": "our DFT code", "energy_above_hull_meV_per_atom": 84, "magnetic_order": "none"}, "run_times": {"this_property": ["Our DFT code, r²SCAN single point with Bader charges (8 atoms, 720 k-points): 20 s on 16 vCPUs (AMD EPYC)."]}}